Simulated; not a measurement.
{"formula": "CuZn3InS5", "space_group": "P1", "property": "effective masses", "method": {"name": "r²SCAN without spin–orbit coupling or phonons, as the bare bands' conductivity masses, averaged over each edge's carriers at 300 K", "program": "The DFT code and BoltzTraP2 26.3.1", "known_error": "In our tests against HSE06 with spin–orbit coupling, r²SCAN's mean masses were 8% off for the electrons of 12 semiconductors and 13% off for the holes of nine, which were mostly too light."}, "notes": ["A carrier's mass is the harmonic mean over directions.", "The distance to the next band is the least at one k-point, among the states within 0.1 eV of the edge.", "The remaining notes are on the crystal's structure and ground state.", "r²SCAN puts Cu's and Ag's filled d levels too high, so such a compound's gap is typically 0.6 to 1.1 eV too narrow, and can close."], "structure": {"cell": {"a": 6.321, "b": 6.658, "c": 10.172, "alpha": 109.11, "beta": 90.02, "gamma": 89.97}, "sites": [["Cu", "1a", 0, 0, 0], ["Cu", "1a", 0.4993, 0.8712, 0.3973], ["Zn", "1a", 0.0033, 0.2028, 0.4015], ["Zn", "1a", 0.4972, 0.265, 0.2067], ["Zn", "1a", 0.496, 0.4629, 0.5892], ["Zn", "1a", 0.4987, 0.6697, 0.0017], ["Zn", "1a", 0.9903, 0.4022, 0.7944], ["Zn", "1a", 0.9972, 0.7995, 0.598], ["In", "1a", 0.499, 0.0616, 0.7994], ["In", "1a", 0.9978, 0.5984, 0.1997], ["S", "1a", 0.3627, 0.9988, 0.0099], ["S", "1a", 0.3657, 0.4143, 0.7971], ["S", "1a", 0.3674, 0.7907, 0.5868], ["S", "1a", 0.3694, 0.1957, 0.3999], ["S", "1a", 0.3907, 0.6001, 0.2006], ["S", "1a", 0.8624, 0.88, 0.4077], ["S", "1a", 0.8675, 0.2478, 0.1984], ["S", "1a", 0.8677, 0.6714, 0.9895], ["S", "1a", 0.8672, 0.4698, 0.5974], ["S", "1a", 0.8913, 0.0678, 0.8014]], "relaxed_in": "r²SCAN", "starting_structure": "a calculated one from the Materials Project"}, "values": {"electron_mass_mₑ": 0.2, "electron_masses_by_direction_mₑ": {"at 2° from the normal to the bc plane": 0.18, "across that direction": 0.21}, "electron_density_of_states_mass_mₑ": 0.19, "effective_density_of_conduction_states_at_300_K_per_cm3": 2.1e+18, "conduction_bottom_at": "Γ", "distance_to_the_next_conduction_band_eV": 0.75, "hole_mass_mₑ": 1.7, "hole_masses_by_direction_mₑ": {"at 13° from b": 0.95, "at 13° from a": 2.2, "at 4° from the normal to the ab plane": 4.8}, "hole_density_of_states_mass_mₑ": 2.0, "effective_density_of_valence_states_at_300_K_per_cm3": 7.1e+19, "valence_top_at": "Γ", "distance_to_the_next_valence_band_eV": 0.01}, "ground_state": {"method": "r²SCAN", "program": "dft", "energy_above_hull_meV_per_atom": 11, "magnetic_order": "none"}, "run_times": {"this_property": ["r²SCAN single point with band energies, 5 runs (20 atoms, 24 k-points): from 22 s (bands at 76 k-points) to 64 s (bands at 261 k-points) on 16 vCPUs (AMD EPYC), summing to 4.3 min.", "BoltzTraP2, band interpolation and Boltzmann transport (20 atoms, 6 bands, 595 irreducible k-points): 6 s on 4 vCPUs (AMD EPYC).", "Together these used 70 vCPU-minutes."]}}